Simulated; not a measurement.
{"formula": "La2Ru2I", "space_group": "P6_3/mmc", "property": "optical response and colour of a metal", "method": {"name": "r²SCAN+rVV10", "program": "dft", "known_error": "In our tests on 21 metals, its reflectance near 633 nm missed the measured one by 4 percentage points in the median, but by 19 to 28 in copper, TiN and AuAl₂, and in an earlier test by 38 in VN."}, "notes": ["The spectrum is that of independent particles, without local fields or spin–orbit coupling. The free electrons' damping isn't calculated, but taken as 0.1 eV. The transitions between bands are smeared by 0.1 eV, and their lifetimes, which would smooth peaks and dips, are left out.", "A reflectance is a flat surface's at normal incidence, and the colour is that of its mirror reflection in daylight. They and ε are means over polarisations. The film is free-standing and has that mean ε, and the sunlight is AM1.5G. The sphere is far smaller than the wavelength, and a value for a range is a mean over photon energy. The dip is the lowest clear local minimum from 390 to 750 nm, and its place is only rough.", "These are the figures of the magnetic order that is given, and can change much with that order. The plasma energy and colour can be far off if the moments are false. r²SCAN+rVV10 misplaces the f levels of La, so the transitions from or to them are unreliable.", "The lowest plasmon is taken as the first energy at which ε₁ rises through zero with an ε₂ under 2, or under 5 if that zero is sharp. The strongest peak of energy loss can lie far higher. Over 8 eV ε₁ often grazes zero, so the plasmon can be many eV wide, and another zero could have counted. Its energy hasn't been tested against measurement.", "The remaining notes are on the crystal's structure and ground state.", "The magnetic orders were compared without spin–orbit coupling, which is strong on Ru, and can change which is lowest.", "r²SCAN+rVV10 can give a metal moments that are too large, or that the real one lacks, and can choose the wrong order."], "caution": "The crystal's structure or ground state is in some doubt; see the notes after the results.", "values": {"unscreened_plasma_energy_of_free_electrons_eV": 1.84, "least_unscreened_plasma_energy_over_polarisations_eV": 0.51, "polarisation_of_plasmon_and_onset": "across c", "lowest_plasmon_eV": 9.45, "interband_onset_eV": null, "reflectance_percent": {"450 nm": 48, "550 nm": 44, "633 nm": 46, "650 nm": 47}, "permittivity_at_633_nm": {"ε1": 6.8, "ε2": 15}, "dip_in_reflectance": {"wavelength_nm": 580, "reflectance_percent": 43}, "interband_ε2": {"0.5 eV": 13, "0.75 eV": 19, "1 eV": 17, "1.25 eV": 19, "1.5 eV": 17, "2 eV": 14, "3 eV": 18, "5 eV": 7.0}, "colour_CIELAB": {"L*": 72, "a*": 2, "b*": -4, "C*": 5}, "sunlight_absorbed_by_an_opaque_piece_percent": 53, "daylight_through_a_10_nm_film_percent": 30, "width_of_hyperbolic_range_eV": 0.0, "absorption_of_a_small_sphere_in_water_um2_per_um3": {"400 to 700 nm": 11, "700 to 1350 nm": 3.7}, "mean_interband_ε2_from_800_to_2500_nm": 18}, "structure": {"cell": {"a": 4.315, "c": 17.721}, "sites": [["La", "4e", 0, 0, 0.1063], ["Ru", "4f", "1/3", "2/3", 0.5059], ["I", "2c", "1/3", "2/3", 0.25]], "relaxed_in": "r²SCAN+rVV10", "starting_structure": "a calculated one from the Materials Project"}, "ground_state": {"method": "r²SCAN+rVV10", "program": "dft", "energy_above_hull_meV_per_atom": 1, "magnetic_order": "ferromagnetic", "kind_of_order_is_decided_in_this_method": false}, "notes_on_the_results": {"notes": ["The free electrons' plasma energy is 1.84 eV (2.2 across c and 0.5 along c). The plasmon is given for light polarised across c, where the crystal conducts best. That polarisation's ε₁ first rises through zero at 0.33 eV, but with an ε₂ of 22 that is too damped to count as a plasmon. The lowest zero that is sharp, or has little loss, is the plasmon at 9.45 eV.", "Up to 8 eV, the mean ε₂ of the transitions between bands has local peaks of 20 at 1.3 eV and 18 at 2.9 eV. For light polarised across c, the ε₂ of the transitions between bands is already over 1 at 0.3 eV, the lowest energy that is looked at, so no onset is given. A clear window, in which it stays under 1 just above the plasmon, is looked for only where the plasmon lies under 5 eV.", "At 633 nm, depending on the polarisation, it reflects 49% across c and 40% along c, a contrast of 8 points by the unrounded values.", "The absorption of a small sphere of it in water has no strong, clear peak between 0.5 and 5 eV, but rises to 65 μm² per μm³ by 5 eV. The sphere's plasmon needs ε₁ near −3.5 and a small ε₂.", "From 3.05 eV to 4.55 eV, ε₁ is negative for one polarisation and positive for another, and that is the widest of several such stretches. But to count as hyperbolic it has to be larger in size than ε₂ in both, and no such range is 0.05 eV wide. Within that stretch it comes nearest at 3.48 eV, where ε is −4.7 + 10i across c and 4.6 + 11i along c.", "The remaining notes are on the crystal's structure and ground state.", "The magnetic order is undecided, since the lowest states are too close to rank with confidence."]}, "run_times": {"this_property": ["r²SCAN+rVV10 single point with independent-particle optics (10 atoms, 432 k-points, 220 bands, k·p interpolation between the k-points, spin-polarised): 2.5 min on 16 vCPUs (Intel Xeon)."]}}